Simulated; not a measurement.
{"formula": "KAlSiO4", "space_group": "P31c", "property": "surface energy and band edges", "of": {"face": "(1 0 -1 1)", "terminations": ["half a plane of K, with Al at 0.10 Å beneath it as cut", "half a plane of K, with AlO at 0.55 Å beneath it as cut"]}, "method": {"name": "r²SCAN on a slab", "program": "dft"}, "notes": ["The cut leaves half of one plane on each side, and a face that ends in a whole plane can have very different values.", "The cut breaks 14.8 K–O (2.93 to 2.97 Å) and 5.9 Al–O (1.74 Å) bonds per nm², for the two new faces together.", "The slab's two sides differ, so its energy and stress are their means, and any pair of numbers is in the order of the terminations.", "The slab is bare and stoichiometric. A learned potential (PET-OMat) chose its cut and starting positions, from which r²SCAN relaxed it, with its middle held.", "The remaining notes are on the crystal's structure and ground state.", "The gap in r²SCAN is typically 20 to 30% too narrow, by our tests."], "caution": "Some of these results are doubtful; see the notes after them.", "structure": {"cell": {"a": 5.147, "c": 8.774}, "sites": [["K", "2a", 0, 0, 0], ["Al", "2b", "1/3", "2/3", 0.1929], ["Si", "2b", "1/3", "2/3", 0.8107], ["O", "2b", "1/3", "2/3", 0.9951], ["O", "6c", 0.0149, 0.3909, 0.7526]], "relaxed_in": "r²SCAN", "starting_structure": "a measured one from the Crystallography Open Database", "slab": {"atoms": 140, "thickness_A": 19.9, "surface_cell": {"a": 5.15, "b": 19.68, "gamma": 90.0}}}, "values": {"mean_surface_energy_J_per_m2": null, "ionisation_energy_eV": null, "electron_affinity_eV": null}, "ground_state": {"method": "r²SCAN", "program": "dft", "energy_above_hull_meV_per_atom": 0, "magnetic_order": "none"}, "notes_on_the_results": {"notes": ["More than 3.5 Å below the face, neighbouring atoms move 0.5 Å against each other as the slab relaxes, so it may no longer be a piece of this crystal. So its figures are unreliable, and none is given as a value."], "on_the_method": {"known_error": "None applies, since it gives no value."}}, "run_times": {"this_property": ["The learned potential PET-OMat, first guess at the structure, which DFT may not use (14 atoms): 11 s on 4 vCPUs (AMD EPYC).", "The learned potential PET-OMat, screening and relaxations of candidate slabs, 5 runs (at most 128 atoms): from 1.9 min (1 face) to 14 min (13 faces) on 16 vCPUs (AMD EPYC), summing to 34 min.", "r²SCAN single point, 20 runs: from 8 s (42 atoms, 16 k-points, cell with vacuum) to 7.6 min (140 atoms, 33 k-points, cell with vacuum) on 16 vCPUs (AMD EPYC), summing to 35 min.", "r²SCAN single point, 6 runs: from 7 s (14 atoms, 48 k-points) to 42 s (28 atoms, 56 k-points) on 4 vCPUs (AMD EPYC), summing to 1.8 min.", "r²SCAN relaxation in a fixed cell, 7 runs (cell with vacuum): from 21 s (42 atoms, 8 k-points, 5 steps) to 7.6 min (140 atoms, 14 k-points, 8 steps) on 16 vCPUs (AMD EPYC), summing to 14 min.", "r²SCAN single point with band energies, 2 runs (cell with vacuum): 79 s (70 atoms, 12 k-points, bands at 29 k-points) and 87 s (84 atoms, 9 k-points, bands at 16 k-points) on 16 vCPUs (AMD EPYC).", "r²SCAN single point with band energies (14 atoms, 48 k-points, bands at 1 k-point): 7 s on 4 vCPUs (AMD EPYC).", "HSE06 single point, 2 runs: 11 s (14 atoms, 48 k-points) and 58 s (56 atoms, 4 k-points, cell with vacuum) on 16 vCPUs (AMD EPYC).", "Together these used 23 vCPU-hours.", "These runs were for 6 cuts of its faces together."]}}